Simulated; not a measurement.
{"formula": "NiFe(PO4)2", "space_group": "R3", "property": "magnetic ground state among collinear orders", "method": {"name": "r²SCAN+U (U = 2.4 eV on Ni and 2.5 eV on Fe)", "program": "dft", "known_error": "On oxides and halides with a U in our tests, it told rightly whether a magnet has a net moment or is an antiferromagnet in 158 of 184, missed measured ordered moments by 0.3 μB on average, and gave an order to 10 of 11 that really have none. Its competing phases and elements may have used any of our builds. Put on one zero, their energies agreed within 0.13 meV per atom in nine of ten, but about one magnetic run in fifty ended in another state."}, "notes": ["The moments are spins alone, and a site's is that within a sphere whose radius is about 0.4 of its atom's shortest bond.", "A label such as Ni1 counts that element's sites, in the structure's order.", "In our tests on oxides, the gap in r²SCAN with a U missed measured ones by 0.5 eV on average, and was about as often too wide as too narrow."], "caution": "Some of these results are doubtful; see the notes after them.", "structure": {"cell": {"a": 8.494, "c": 20.217}, "sites": [["Ni", "3a", 0, 0, 0], ["Ni", "3a", 0, 0, 0.2208], ["Ni", "3a", 0, 0, 0.5041], ["Fe", "3a", 0, 0, 0.3619], ["Fe", "3a", 0, 0, 0.7177], ["Fe", "3a", 0, 0, 0.8629], ["P", "9b", 0.0046, 0.7021, 0.1085], ["P", "9b", 0.0395, 0.3661, 0.2792], ["O", "9b", 0.0078, 0.2026, 0.6746], ["O", "9b", 0.0197, 0.8369, 0.4316], ["O", "9b", 0.0339, 0.8418, 0.7934], ["O", "9b", 0.0582, 0.8431, 0.1647], ["O", "9b", 0.1385, 0.6753, 0.7149], ["O", "9b", 0.1682, 0.4847, 0.9584], ["O", "9b", 0.1732, 0.4684, 0.5941], ["O", "9b", 0.1769, 0.444, 0.2221]], "relaxed_in": "r²SCAN+U (U = 2.4 eV on Ni and 2.5 eV on Fe)", "starting_structure": "a calculated one from the Alexandria database"}, "values": {"magnetic_order": "antiferromagnetic", "kind_of_order_is_decided_in_this_method": true, "net_moment_μB_per_formula_unit": 0.0, "site_moments_μB": {"Ni1": [1.76, -1.76], "Ni2": [1.79, -1.79], "Ni3": [1.65, -1.65], "Fe1": [4.1, -4.1], "Fe2": [3.96, -3.96], "Fe3": [4.09, -4.09], "O1": [0.08, -0.08], "O2": [0.08, -0.08], "O4": [0.37, -0.37], "O5": [0.14, -0.14], "O6": [0.09, -0.09], "O7": [0.09, -0.09], "O8": [0.2, -0.2]}, "list_of_orders": [{"order": "the ground state's order (spins opposed in none of the Fe3–Ni1 pairs at 2.77 Å, none of the Fe1–Ni3 pairs at 2.87 Å, all of the Fe2–Fe3 pairs at 2.92 Å and all of the Fe3–Ni2 pairs at 4.90 Å)", "energy_meV_per_magnetic_atom": -11.7}, {"order": "spins opposed in none of the Fe3–Ni1 pairs at 2.77 Å, none of the Fe1–Ni3 pairs at 2.87 Å, none of the Fe2–Fe3 pairs at 2.92 Å and 2/3 of the Fe3–Ni2 pairs at 4.90 Å", "energy_meV_per_magnetic_atom": -10.2}, {"order": "spins opposed in none of the Fe3–Ni1 pairs at 2.77 Å, all of the Fe1–Ni3 pairs at 2.87 Å, all of the Fe2–Fe3 pairs at 2.92 Å and none of the Fe3–Ni2 pairs at 4.90 Å", "energy_meV_per_magnetic_atom": -9.6}, {"order": "spins opposed in all of the Fe3–Ni1 pairs at 2.77 Å, all of the Fe1–Ni3 pairs at 2.87 Å, none of the Fe2–Fe3 pairs at 2.92 Å and all of the Fe3–Ni2 pairs at 4.90 Å", "energy_meV_per_magnetic_atom": -7.8}, {"order": "Fe opposed to Ni (spins opposed in all of the Fe3–Ni1 pairs at 2.77 Å, all of the Fe1–Ni3 pairs at 2.87 Å, none of the Fe2–Fe3 pairs at 2.92 Å and all of the Fe3–Ni2 pairs at 4.90 Å)", "energy_meV_per_magnetic_atom": -1.6}, {"order": "parallel spins", "energy_meV_per_magnetic_atom": 0}]}, "ground_state": {"method": "r²SCAN+U", "program": "dft", "energy_above_hull_meV_per_atom": 119}, "notes_on_the_results": {"notes": ["By their coarse meshes of k-points, the list's energies can be several meV off.", "Spins are parallel out to 2.88 Å, and opposed in all of the Fe2–Fe3 pairs at 2.94 Å.", "This is the lowest state found from 51 collinear starts. The list's distances and energies, per Ni or Fe atom, are from rougher runs with fewer k-points, on the structure relaxed from parallel spins. With the two compared states relaxed and with the full k-points, this state lies 17.5 meV per Ni or Fe atom below parallel spins. The list leaves out further states, from −7.5 up."]}}